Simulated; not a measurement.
{"series": "the step Si–Si + a free H atom → Si• + H–Si, or a bridge of H, at the O vacancy of amorphous SiO₂ in a stack of amorphous SiO₂ on amorphous InGaZnO₄, by its depth at interface 2, amorphous InGaZnO₄ over amorphous SiO₂", "what_changes": "its depth, and with it the local bonds and strain, which differ from site to site", "about": "These values are gathered from the members' own records, and the series may have further members that aren't given here. A pair of members is compared in the methods that have both. The methods disagree on it if two put it in opposite orders, each by more than any stated margin, and it's otherwise too close to tell if one is within that margin. Signs are counted likewise. A percentage is null where the mean size is within the margin. Agreement between methods doesn't show that they're right.", "quantities": [{"quantity": "the barrier from the start, in eV", "methods_and_checks": ["Plane-wave PAW DFT, with waves that fade out about a cutoff of 510 eV and end at 561, the one k-point (¼, ¼, ¼) and 0.01 eV of Gaussian smearing. A learned potential proposed each route, and r²SCAN and HSE06 each relaxed its ends and its elastic band, unless a member's note says otherwise. The other hybrids are single points on HSE06's path, and the other functionals on r²SCAN's. Each member has its own lowest route, so the partner atoms can differ, as well as what the series changes. A route has a start and an end. Each is this route's own local minimum, with the reactants or the products side by side, and their lowest form can lie well under it. A site alone was relaxed once from the clean stack's structure, with no search for lower forms. Against 10 measured activation energies of H₂'s reaction with dangling bonds and of the H's loss, with zero-point terms, HSE06 was 0.35 eV off on average (16% of their size). That missed our marks, but beat predicting no change between like cases. The others' mean misses were: HISS 0.36 eV (17%), r²SCAN 0.39 eV (18%). At the Si and Ge of a channel, its barriers counted from H₂ in the gas were on average 0.33 eV too low (21%), and its energies to free an H atom 0.48 eV too high (18%). Some of the measured barriers count from H₂ dissolved in the oxide, which could move that first error by 0.1 eV (6%) either way. Those are all in Si, SiGe, SiC or SiO₂, and no other material's, passivant's or step's energy was checked."], "members": [{"member": "at a depth of 1.3 Å (O99, which was bonded to four O)", "note": "In r²SCAN the start reacted as it relaxed, so it was relaxed again with Si152–H246 held apart, at about a learned potential's distance. It is no minimum, and energies that count from it depend on that distance. In r²SCAN the program warned that the band's barrier is doubtful. In r²SCAN no point of the path is higher than its start, which stands for the top.", "HSE06": 0.03, "HISS": 0.05, "LC-ωPBE": 0.05, "r²SCAN": 0.0, "r²SCAN+rVV10": 0.0, "RPBE": 0.0}, {"member": "at a depth of 5.9 Å (O96, which was bonded to four O)", "note": "In r²SCAN the start lies under 0.03 eV below the top, and so is hardly a minimum.", "HSE06": 0.06, "HISS": 0.08, "LC-ωPBE": 0.09, "r²SCAN": 0.01, "r²SCAN+rVV10": 0.01, "RPBE": 0.06}], "agreement": {"margin": 0.05, "all methods": {"on_each_member's_sign": {"agree": 0, "disagree": 0, "too_close_to_tell": 2}, "on_each_pair's_order": {"agree": 0, "disagree": 0, "too_close_to_tell": 1}}, "HISS against HSE06": {"on_each_member's_sign": {"agree": 1, "disagree": 0, "too_close_to_tell": 1}, "on_each_pair's_order": {"agree": 0, "disagree": 0, "too_close_to_tell": 1}, "mean_difference": 0.02, "mean_absolute_difference_as_percent_of_the_mean_size": null, "mean_absolute_difference_in_changes_between_members_as_percent_of_their_mean_size": null}, "LC-ωPBE against HSE06": {"on_each_member's_sign": {"agree": 1, "disagree": 0, "too_close_to_tell": 1}, "on_each_pair's_order": {"agree": 0, "disagree": 0, "too_close_to_tell": 1}, "mean_difference": 0.025, "mean_absolute_difference_as_percent_of_the_mean_size": null, "mean_absolute_difference_in_changes_between_members_as_percent_of_their_mean_size": null}, "r²SCAN against HSE06": {"on_each_member's_sign": {"agree": 0, "disagree": 0, "too_close_to_tell": 2}, "on_each_pair's_order": {"agree": 0, "disagree": 0, "too_close_to_tell": 1}, "mean_difference": -0.04, "mean_absolute_difference_as_percent_of_the_mean_size": null, "mean_absolute_difference_in_changes_between_members_as_percent_of_their_mean_size": null}, "r²SCAN+rVV10 against HSE06": {"on_each_member's_sign": {"agree": 0, "disagree": 0, "too_close_to_tell": 2}, "on_each_pair's_order": {"agree": 0, "disagree": 0, "too_close_to_tell": 1}, "mean_difference": -0.04, "mean_absolute_difference_as_percent_of_the_mean_size": null, "mean_absolute_difference_in_changes_between_members_as_percent_of_their_mean_size": null}, "RPBE against HSE06": {"on_each_member's_sign": {"agree": 1, "disagree": 0, "too_close_to_tell": 1}, "on_each_pair's_order": {"agree": 0, "disagree": 0, "too_close_to_tell": 1}, "mean_difference": -0.015, "mean_absolute_difference_as_percent_of_the_mean_size": null, "mean_absolute_difference_in_changes_between_members_as_percent_of_their_mean_size": null}}}]}